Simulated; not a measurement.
{"formula": "LiBaCoH6", "space_group": "P312", "property": "band gap", "method": {"name": "HSE06, without phonons or spin–orbit coupling, but for the values that name the coupling", "program": "dft", "known_error": "In our tests on eight compounds of Cr, Fe, Co or Ni without moments, HSE06's gap was always wider than the measured one, by 0.5 to 2.3 eV, about as much as it lay above plain r²SCAN's."}, "notes": ["If this gap lies between the filled and the empty d levels of Co, HSE06 may overstate it, since in pyrite it sets such levels over 1 eV farther apart than GW does (Zhang and Jiang, 2021, Front. Chem. 9, 747972).", "HSE06's band edges were sought on its k-mesh, at points where the ground state's bands lie at or near their edges, and where its own levels pointed to a narrower gap. So a place that symmetry doesn't fix is usually taken from those bands, and is only rough.", "Coordinates of k are in the reciprocal axes of the conventional cell."], "structure": {"cell": {"a": 4.832, "c": 4.978}, "sites": [["Li", "1a", 0, 0, 0], ["Ba", "1d", "1/3", "2/3", 0.5], ["Co", "1e", "2/3", "1/3", 0], ["H", "6l", 0.3935, 0.1003, 0.8183]], "relaxed_in": "r²SCAN", "starting_structure": "a calculated one from the Alexandria database"}, "values": {"band_gap_eV": 3.33, "gap_type": "indirect", "valence_top_at": "near k = (0, 0, 0.22)", "conduction_bottom_at": "L", "least_direct_gap_eV": 3.74, "least_direct_gap_at": "L", "band_gap_with_spin_orbit_eV": 3.27}, "ground_state": {"method": "r²SCAN", "program": "dft", "energy_above_hull_meV_per_atom": 59, "band_gap_eV": 1.87, "magnetic_order": "none"}, "notes_on_the_results": {"notes": ["The gap with spin–orbit coupling is HSE06's, less the 0.06 eV that the coupling takes from the gap in r²SCAN on this structure."]}, "run_times": {"this_property": ["HSE06 single point with band energies (9 atoms, 5×5×5 k-mesh, bands at 7 k-points): 19 s on 16 vCPUs (Intel Xeon).", "r²SCAN+SOC single point with band energies (9 atoms, 5×5×5 k-mesh, with a search for the band edges over many further k-points): 7 s on 16 vCPUs (Intel Xeon).", "Together these used 6.9 vCPU-minutes.", "Of these, the runs added for a study of the band edges with spin–orbit coupling (methods run: r²SCAN+SOC) used 1.9 vCPU-minutes.", "A calculation may also rest on runs that weren't added for it."]}}